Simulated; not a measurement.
{"formula": "Y2NCl3", "space_group": "C2/m", "property": "phonon spectrum", "method": {"name": "harmonic phonons by finite displacements in r²SCAN", "program": "The DFT code for the forces and phonopy 4.13 for the interpolation, with our own scripts for the force constants and sums", "known_error": "In our tests of r²SCAN on insulators without moments, the highest optical frequency at Γ, without any longitudinal shift, was typically 1.3% from the measured one (91 crystals) and the entropy at 298 K 1.2% (62), with nine in ten within about 6 and 4%, but one soft polar mode was 30% too low."}, "notes": ["The force constants are from frozen waves at 6 distinct wavevectors, on a superlattice that is at least 7 Å across.", "The LO–TO splitting is from Born charges and ε∞ found by perturbation theory with r²SCAN.", "On a superlattice under 10 Å across the displacements may be off by 5% or more, since it has few of the long waves on which they rest.", "The sums over the modes are given whether or not the crystal survives to each temperature, and leave out anharmonicity and thermal expansion.", "An instability between the calculated wavevectors could be missed, as could a weak one to a uniform strain.", "The Debye temperature is that of a Debye spectrum with the same mean frequency, and can lie far from the usual one, which rests on the sound waves.", "The dispersion's lines are in the reciprocal axes of the conventional cell, and run from Γ up to the wave that doubles the primitive cell. A point with * is interpolated, which is least sure for the lowest branches, and can make a real mode imaginary. At ζ = 0 the longitudinal modes have their shift for that direction. On a superlattice under 10 Å across, a low mode with * can be off by half or more, as one was in our test of HfVGe.", "Wavevectors q are in the reciprocal axes of the conventional cell.", "The remaining notes are on the crystal's structure and ground state.", "The gap of a halide in r²SCAN is typically 25 to 35% too narrow, by our tests."], "caution": "The crystal's structure or ground state is in some doubt; see the notes after the results.", "values": {"has_imaginary_modes": false, "highest_frequency_cm-1": 609, "optical_frequencies_at_gamma_cm-1": [80, 87, 96, 102, 113, 123, 132, 137, 151, 159, 169, 171, 180, 186, 186, 194, 198, 205, 217, 220, 228, 231, 233, 234, 247, 265, 285, 354, 393, 454, 509, 566, 608], "frequencies_at_zone_boundary_cm-1": {"q = (0, 0, 1/2)": [28, 32, 49, 63, 75, 102, 118, 125, 128, 132, 134, 137, 147, 168, 172, 179, 186, 186, 193, 194, 209, 212, 230, 231, 234, 236, 252, 260, 264, 290, 354, 393, 455, 547, 593, 609], "q = (1, 0, 1/2)": [30, 36, 36, 68, 87, 91, 99, 105, 120, 134, 137, 154, 161, 174, 179, 180, 187, 188, 194, 204, 206, 208, 220, 223, 228, 236, 258, 258, 263, 287, 354, 393, 455, 513, 605, 608], "q = (1, 0, 0)": [34, 44, 49, 64, 81, 91, 118, 124, 128, 128, 133, 137, 149, 161, 178, 180, 187, 187, 187, 196, 196, 221, 226, 228, 234, 236, 251, 260, 277, 291, 354, 393, 458, 557, 593, 598], "q = (1/2, 1/2, 1/2)": [83, 100, 102, 105, 122, 132, 138, 144, 147, 155, 158, 164, 170, 179, 184, 184, 187, 191, 198, 201, 204, 205, 209, 211, 220, 222, 230, 259, 260, 268, 412, 448, 489, 526, 531, 562], "q = (1/2, 1/2, 0)": [83, 100, 102, 105, 123, 131, 138, 146, 148, 154, 159, 164, 169, 174, 186, 186, 191, 191, 198, 201, 203, 205, 210, 212, 217, 220, 231, 260, 262, 266, 412, 448, 489, 527, 530, 562]}, "dispersion_cm-1": {"(ζ, 0, 0)": {"ζ = 0": [0, 0, 0, 80, 87, 96, 102, 114, 123, 132, 137, 151, 159, 171, 173, 180, 186, 191, 194, 198, 214, 217, 228, 230, 231, 234, 247, 248, 275, 285, 354, 393, 454, 545, 587, 608], "ζ = 1/2*": [23, 31, 48, 64, 74, 97, 109, 120, 129, 131, 137, 147, 152, 164, 177, 179, 183, 187, 192, 198, 210, 221, 222, 229, 230, 235, 248, 264, 269, 289, 354, 393, 455, 552, 588, 605], "ζ = 1": [34, 44, 49, 64, 81, 91, 118, 124, 128, 128, 133, 137, 149, 161, 178, 180, 187, 187, 187, 196, 196, 221, 226, 228, 234, 236, 251, 260, 277, 291, 354, 393, 458, 557, 593, 598]}, "(0, ζ, 0)": {"ζ = 0": [0, 0, 0, 80, 87, 97, 102, 113, 123, 137, 151, 156, 159, 169, 171, 180, 186, 187, 194, 198, 205, 217, 220, 228, 233, 234, 242, 247, 265, 285, 354, 454, 509, 515, 566, 608], "ζ = 1/2*": [83, 100, 103, 103, 121, 131, 138, 144, 148, 155, 163, 165, 166, 182, 184, 185, 186, 189, 198, 202, 203, 207, 208, 212, 221, 224, 228, 259, 262, 266, 412, 448, 489, 527, 530, 562], "ζ = 1": [34, 44, 49, 64, 81, 91, 118, 124, 128, 128, 133, 137, 149, 161, 178, 180, 187, 187, 187, 196, 196, 221, 226, 228, 234, 236, 251, 260, 277, 291, 354, 393, 458, 557, 593, 598]}, "(0, 0, ζ)": {"ζ = 0": [0, 0, 0, 80, 87, 96, 102, 114, 123, 132, 137, 156, 159, 170, 171, 180, 186, 191, 194, 198, 209, 217, 228, 230, 231, 234, 247, 251, 276, 285, 354, 393, 454, 545, 596, 608], "ζ = 1/4*": [17, 18, 48, 65, 73, 102, 109, 124, 128, 130, 137, 148, 151, 167, 173, 180, 186, 187, 193, 199, 210, 213, 228, 231, 233, 234, 250, 255, 270, 288, 354, 393, 455, 546, 595, 609], "ζ = 1/2": [28, 32, 49, 63, 75, 102, 118, 125, 128, 132, 134, 137, 147, 168, 172, 179, 186, 186, 193, 194, 209, 212, 230, 231, 234, 236, 252, 260, 264, 290, 354, 393, 455, 547, 593, 609]}}, "density_of_states": {"bin_width_cm-1": 40, "percent_of_modes": [2, 5, 10, 16, 23, 18, 10, 0, 0, 1, 2, 4, 2, 3, 3, 1]}, "mean_frequency_cm-1": 226, "mean_frequency_by_element_cm-1": {"Y": 171, "N": 475, "Cl": 180}, "debye_temperature_of_the_mean_frequency_K": 434, "widest_gap_cm-1": 63, "branch_groups": [{"branches": 30, "range_cm-1": [0, 291], "kinetic_energy_percent": {"Cl": 60, "Y": 39}}, {"branches": 6, "range_cm-1": [354, 609], "kinetic_energy_percent": {"N": 94}}], "zero_point_energy_meV_per_atom": 42.1, "vibrational_free_energy_meV_per_atom": {"50 K": 42, "100 K": 39, "200 K": 24, "298 K": -1, "600 K": -118, "1000 K": -331}, "vibrational_entropy_J_per_K_mol_atoms": {"50 K": 2.3, "100 K": 8.5, "200 K": 20.0, "298 K": 28.4, "600 K": 44.7, "1000 K": 57.2}, "isochoric_heat_capacity_J_per_K_mol_atoms": {"50 K": 5.0, "100 K": 13.0, "200 K": 19.7, "298 K": 22.2, "600 K": 24.2, "1000 K": 24.7}, "isochoric_specific_heat_at_298_K_J_per_g_K": 0.446, "mean_on_site_force_constant_N_per_m": {"Y": 190, "N": 196, "Cl": 74}, "rms_displacement_along_one_axis_at_298_K_Å": {"Y": 0.093, "N": 0.096, "Cl": 0.111}, "rms_displacement_along_one_axis_at_0_K_Å": {"Y": 0.039, "N": 0.056, "Cl": 0.055}, "rms_displacement_by_axis_at_298_K_Å": {"Y": {"a": 0.108, "b": 0.081, "c": 0.1}, "N": {"a": 0.11, "b": 0.087, "c": 0.101}, "Cl": {"a": 0.116, "b": 0.112, "c": 0.112}}}, "structure": {"cell": {"a": 15.833, "b": 3.828, "c": 10.555, "beta": 120.33}, "sites": [["Y", "4i", 0.0872, 0, 0.454], ["Y", "4i", 0.3634, 0, 0.2075], ["N", "4i", 0.0761, 0, 0.6567], ["Cl", "4i", 0.1637, 0, 0.0131], ["Cl", "4i", 0.2743, 0, 0.3852], ["Cl", "4i", 0.4497, 0, 0.7532]], "relaxed_in": "r²SCAN", "starting_structure": "a measured one from the Crystallography Open Database"}, "ground_state": {"method": "r²SCAN", "program": "dft", "energy_above_hull_meV_per_atom": 0, "magnetic_order": "none"}, "notes_on_the_results": {"notes": ["The optical frequencies at Γ are without the shift of the longitudinal modes, which takes none above the highest.", "The zone's boundary is listed only where a wave doubles the cell. The softest mode there has 63% of its kinetic energy on Y and 32% on Cl, and moves the atoms mostly along b.", "The remaining notes are on the crystal's structure and ground state.", "Its volume ends 5% larger than in the measured structure from which it began, which is beyond the usual error."]}, "run_times": {"this_property": ["r²SCAN single point (12 atoms, 96 k-points): 22 s on 4 vCPUs (Intel Xeon).", "r²SCAN single point, 96 runs: from 8 s (12 atoms, 96 k-points) to 23 s (24 atoms, 48 k-points) on 16 vCPUs (AMD EPYC), summing to 25 min.", "r²SCAN DFPT permittivity and Born charges with their ground state (12 atoms, 60 k-points, further k-points of its own for the field's response): 10 s on 16 vCPUs (AMD EPYC).", "phonopy, phonon spectrum and thermal properties from given force constants (12 atoms): 5 s on 4 vCPUs (AMD EPYC).", "phonopy, phonon density of states from given force constants (12 atoms): 3 s on 4 vCPUs (AMD EPYC).", "phonopy, phonon dispersion from given force constants (12 atoms): 2 s on 4 vCPUs (AMD EPYC).", "Together these used 6.8 vCPU-hours."]}}